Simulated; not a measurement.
{"formula": "AgAlSe2", "space_group": "I-42d", "property": "point defect", "of": {"defect": "interstitial Ag"}, "method": {"name": "HSE06 supercell at one k-point, with the atoms held where r²SCAN left them after a search in PBEsol, and corrected for its size", "program": "VASP 6.6.1, with our DFT code for the band gap and the permittivities, and pydefect 0.10.1 for the correction", "known_error": "This sort of defect wasn't checked systematically, but donors' levels deeper than 0.1 eV were 0.3 eV from measured ones on average, and anion vacancies' 0.5 eV."}, "notes": ["Charges from +3 to −1 were calculated, in a supercell of 48 atoms whose images lie 11.0 Å apart. There, at one k-point, VASP relaxed nine defect structures with PBEsol, and then, with r²SCAN, the best at each charge that the defect held. A relaxation stops, often at its first step in the second functional, once it is predicted to gain under 4 meV more in the first or 8 meV in the second, and that gain is counted. One that runs out of steps may have up to 50 meV left. The size correction (after Kumagai and Oba) uses a static permittivity of 8.2 to 8.6 by axis.", "Where Ag has a partly filled d or f shell, its levels are less sure, since its structures and spins are r²SCAN's, and a hybrid too can misplace such a shell.", "Only a few of its possible places were calculated, so a lower one may have been missed. Only the nearest neighbours are listed, so longer bonds may be left out.", "A shallow level's depth isn't the hybrid's own, since the model takes its mass and permittivity from the study in r²SCAN.", "The remaining notes are on the crystal's structure and ground state.", "r²SCAN puts Cu's and Ag's filled d levels too high, so such a compound's gap is typically 0.6 to 1.1 eV too narrow, and can close."], "structure": {"cell": {"a": 6.001, "c": 10.935}, "sites": [["Ag", "4a", 0, 0, 0], ["Al", "4b", 0, 0, 0.5], ["Se", "8d", 0.2875, 0.25, 0.125]], "relaxed_in": "r²SCAN", "starting_structure": "a measured one from the Crystallography Open Database"}, "values": {"host_band_gap_eV": 2.31, "stable_charges": [1, 0], "transition_levels": [{"charges": "+1/0", "above_valence_band_eV": 2.27, "below_conduction_band_eV": 0.03, "kind": "shallow donor"}]}, "ground_state": {"method": "r²SCAN", "program": "our DFT code", "energy_above_hull_meV_per_atom": 0, "magnetic_order": "none"}, "notes_on_the_results": {"notes": ["VASP then ran HSE06 on three of the defect's structures and on the perfect cell, with the atoms held. Those are the states that were stable in r²SCAN or might become so, and the hybrid hasn't tested any other charge. The valence-band top is the perfect cell's highest level, moved by r²SCAN's step from its k-point to the true top, and the gap of 2.3 eV is HSE06's by our DFT code.", "As the Fermi level rises through the gap, the defect's charge goes from +1 to 0. (+1/0) is shallow: no deeper state of its electron was found, and a hydrogen-like model with a calculated band mass of 0.17 free-electron masses binds it by roughly 0.033 eV. No negative state was found to be stable in the gap (though the crossing (+1/−1) lies only 0.23 eV inside the conduction band).", "Counting from the valence-band top, the study from r²SCAN's energies, in the same gap, has (+1/0) shallow, about 0.033 eV from its own band's edge by a hydrogen-like model.", "At a charge of +1, it has 2 Ag at 2.69 Å, 5 Se at 2.71 to 3.14 Å and 2 Al at 2.90 Å."]}, "run_times": {"this_property": ["Our DFT code, r²SCAN single point (8 atoms, 75 k-points): 19 s on 4 vCPUs (Intel Xeon).", "Our DFT code, HSE06 single point with band energies (8 atoms, 75 k-points, bands at 2 k-points): 33 s on 16 vCPUs (Intel Xeon).", "Our DFT code, r²SCAN single point with band energies (8 atoms, 5×5×5 k-mesh, bands at 4 k-points): 10 s on 4 vCPUs (Intel Xeon).", "Our DFT code, r²SCAN DFPT Γ-point phonons, permittivity and Born charges with their ground state (8 atoms, 75 k-points, 672-point k-mesh for the field's response in a reduced basis): 12 min on 16 vCPUs (Intel Xeon).", "pydefect, finite-size charge corrections, 11 runs: 2 to 3 s each on 4 vCPUs (AMD EPYC), summing to 27 s.", "Its runs, timed or not, include those on the perfect crystal, and the semilocal search for the defect's structures."]}}